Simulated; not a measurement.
{"formula": "Cd3Se2S", "space_group": "Cc", "property": "point defect", "of": {"defect": "Se vacancy", "site": ["Se", "4a", 0.3802, 0.084, 0.1332]}, "method": {"name": "HSE06 supercell at one k-point, with the atoms held where r²SCAN+rVV10 left them after a search in PBEsol, and corrected for its size", "program": "VASP 6.6.1, with our DFT code for the band gap and the permittivities, and pydefect 0.10.1 for the correction", "known_error": "Seven anion vacancies' levels were 0.5 eV from measured ones on average."}, "notes": ["The remaining notes are on the crystal's structure and ground state.", "The gap in r²SCAN+rVV10 is typically 20 to 30% too narrow, by our tests."], "structure": {"cell": {"a": 7.366, "b": 12.766, "c": 7.362, "beta": 109.42}, "sites": [["Cd", "4a", 0, 0.0779, 0], ["Cd", "4a", 0.0025, 0.2439, 0.5121], ["Cd", "4a", 0.0154, 0.4163, 0.0131], ["Se", "4a", 0.3802, 0.084, 0.1332], ["Se", "4a", 0.3814, 0.2524, 0.6327], ["S", "4a", 0.3809, 0.4185, 0.1338]], "relaxed_in": "r²SCAN+rVV10", "starting_structure": "a calculated one from the Alexandria database"}, "values": {"host_band_gap_eV": 1.69, "stable_charges": [2, 0], "transition_levels": [{"charges": "+2/0", "above_valence_band_eV": 1.24, "below_conduction_band_eV": 0.45}]}, "ground_state": {"method": "r²SCAN+rVV10", "program": "our DFT code", "energy_above_hull_meV_per_atom": 3, "magnetic_order": "none"}, "notes_on_the_results": {"notes": ["Charges from +2 to −2 were calculated, in a supercell of 48 atoms whose images lie 11.2 Å apart. There, at one mean-value k-point, away from Γ, VASP relaxed 14 defect structures with PBEsol, and then, with r²SCAN+rVV10, the best at each charge that the defect held. A relaxation stops, often at its first step in the second functional, once it is predicted to gain under 4 meV more in the first or 8 meV in the second, and that gain is counted. One that runs out of steps may have up to 50 meV left. The size correction (after Kumagai and Oba) uses a static permittivity of 9.6. Of two sites it is on the one that is lowest at a charge of +2, by 0.00 eV in PBEsol. Its other charges were started only there, and on another site its levels may differ.", "VASP then ran HSE06 on two of the defect's structures and on the perfect cell, with the atoms held. Those are the states that were stable in r²SCAN or might become so, and the hybrid hasn't tested any other charge. The valence-band top is the perfect cell's highest level, moved by r²SCAN's step from its k-point to the true top, and the gap of 1.7 eV is HSE06's by our DFT code.", "As the Fermi level rises through the gap, the defect's charge goes from +2 to 0. (+2/0) lies 1.24 eV above the valence-band top and 0.45 eV below the conduction-band bottom. It takes more than one electron at once (negative U), and there the charge +1 lies 0.37 eV higher by a hydrogen-like estimate. No negative state was found to be stable in the gap.", "Counting from the valence-band top, the study from r²SCAN+rVV10's energies, in the same gap, has (+2/0) at 0.99 eV.", "At a charge of +2, its 4 nearest Cd (at first 2.64 Å away) move about 0.6 Å outwards. At a charge of 0, its 4 nearest Cd (at first 2.64 Å away) move by up to 0.5 Å outwards and 0.7 Å inwards."]}, "run_times": {"this_property": ["Our DFT code, r²SCAN single point, 2 runs (12 atoms): 14 s (3×3×3 k-mesh) and 37 s (5×5×5 k-mesh) on 4 vCPUs (AMD EPYC).", "Our DFT code, r²SCAN single point with band energies (12 atoms, 3×3×3 k-mesh, bands at 78 k-points): 16 s on 16 vCPUs (AMD EPYC).", "Our DFT code, r²SCAN single point with band energies, 2 runs (12 atoms): 17 s (4×4×4 k-mesh, bands at 4 k-points) and 18 s (3×3×3 k-mesh, bands at 11 k-points) on 4 vCPUs (AMD EPYC).", "Our DFT code, HSE06 single point with band energies (12 atoms, 60 k-points, bands at 1 k-point): 3.4 min on 16 vCPUs (AMD EPYC).", "Our DFT code, r²SCAN DFPT Γ-point phonons, permittivity and Born charges with their ground state (12 atoms, 80 k-points, 6×6×6 k-mesh for the density and further k-points of its own for the field's response): 5.8 min on 16 vCPUs (AMD EPYC).", "pydefect, finite-size charge corrections, 15 runs: 2 to 3 s each on 4 vCPUs, summing to 31 s.", "Its runs, timed or not, include those on the perfect crystal, and the semilocal search for the defect's structures."]}}